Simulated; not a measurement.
{"formula": "Ca2Ir2O7", "space_group": "Fd-3m", "property": "a calculation that gave no result", "of": {"calculation": "magnetocrystalline anisotropy", "settings": {"functional": "r2SCAN", "self-consistent": false}}, "method": {"name": "magnetocrystalline anisotropy, for the crystal as relaxed in r²SCAN", "program": "dft"}, "notes": ["The remaining notes are on the crystal's structure and ground state.", "Without a U, r²SCAN can turn an insulating oxide or halide with moments into a metal.", "r²SCAN can give a metal moments that are too large, or that the real one lacks, and can choose the wrong order."], "caution": "The crystal's structure or ground state is in some doubt; see the notes after the results.", "structure": {"origin_choice": 2, "cell": {"a": 10.189}, "sites": [["Ca", "16c", 0, 0, 0], ["Ir", "16d", 0.5, 0.5, 0.5], ["O", "8a", 0.125, 0.125, 0.125], ["O", "48f", 0.4279, 0.125, 0.125]], "relaxed_in": "r²SCAN", "starting_structure": "a calculated one from the Alexandria database"}, "ground_state": {"method": "r²SCAN", "program": "dft", "energy_above_hull_meV_per_atom": 0, "magnetic_order": "ferromagnetic"}, "notes_on_the_results": {"notes": ["No orbital moments are given, since the spins' response to spin–orbit coupling could not be solved. By its cubic symmetry the crystal has no anisotropy of second order.", "The remaining notes are on the crystal's structure and ground state.", "The moments vanish in a run with spin–orbit coupling, so the magnetic order that is given may exist only without it."]}, "run_times": {"this_calculation": ["r²SCAN single point with force-theorem magnetic anisotropy (22 atoms, 5×5×5 k-mesh, spin-polarised): 34 s on 16 vCPUs (AMD EPYC).", "pymatgen, Ewald sums of magnetic dipoles: 1 s on 4 vCPUs (AMD EPYC).", "r²SCAN single point with force-theorem magnetic anisotropy, stopped by an error (22 atoms, 5×5×5 k-mesh, 10×10×10 k-mesh for the non-self-consistent bands, spin-polarised): 74 s on 16 vCPUs (AMD EPYC).", "Together these used 29 vCPU-minutes."]}}